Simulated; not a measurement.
{"formula": "NiTiO3", "space_group": "P1", "property": "refractive index and optical absorption", "method": {"name": "r²SCAN+U by independent particles, moved to HSE06's gap, without excitons, local fields, phonons or spin–orbit coupling", "program": "dft", "known_error": "We have no test on magnets, and in our tests on 54 other crystals with direct gaps over 1.2 eV, it missed the refractive index measured below the gap by 3% on average."}, "notes": ["In a magnet one shift for all transitions is crude, and those within an ion's own shell, which colour many such crystals, are missing.", "The onsets share the error of HSE06's gap. In our tests on 44 magnetic insulators of 3d metals, HSE06 missed the measured gap, mostly an edge of absorption, by 0.7 eV on average, and was usually too wide.", "Coordinates of k are in the reciprocal axes of the conventional cell.", "The remaining notes are on the crystal's structure and ground state.", "In our tests on oxides of divalent Mn or Ni, the gap in r²SCAN with a U was mostly too narrow, by up to 1.8 eV.", "r²SCAN+U can choose the wrong magnetic order, or give one to a crystal that really has none."], "caution": "The crystal's structure or ground state is in some doubt; see the notes after the results.", "structure": {"cell": {"a": 5.04, "b": 5.444, "c": 20.919, "alpha": 85.65, "beta": 89.91, "gamma": 62.5}, "sites": [["Ni", "1a", 0, 0, 0], ["Ni", "1a", 0.0188, 0.9623, 0.8604], ["Ni", "1a", 0.191, 0.6106, 0.5968], ["Ni", "1a", 0.2122, 0.5661, 0.4592], ["Ni", "1a", 0.3965, 0.2034, 0.1997], ["Ni", "1a", 0.4146, 0.1657, 0.0593], ["Ni", "1a", 0.6234, 0.7645, 0.6554], ["Ni", "1a", 0.7966, 0.4018, 0.4004], ["Ni", "1a", 0.8147, 0.3651, 0.2598], ["Ni", "1a", 0.9055, 0.1942, 0.6983], ["Ti", "1a", 0.1027, 0.7888, 0.3014], ["Ti", "1a", 0.1075, 0.782, 0.1593], ["Ti", "1a", 0.3105, 0.38, 0.9002], ["Ti", "1a", 0.3345, 0.3662, 0.7528], ["Ti", "1a", 0.4986, 0.9929, 0.5004], ["Ti", "1a", 0.5057, 0.9813, 0.3589], ["Ti", "1a", 0.6115, 0.7944, 0.7957], ["Ti", "1a", 0.7061, 0.5767, 0.9606], ["Ti", "1a", 0.7044, 0.5901, 0.1019], ["Ti", "1a", 0.9024, 0.1807, 0.5617], ["O", "1a", 0.0526, 0.2762, 0.4831], ["O", "1a", 0.0773, 0.5593, 0.2399], ["O", "1a", 0.0935, 0.1343, 0.3386], ["O", "1a", 0.1156, 0.4339, 0.1178], ["O", "1a", 0.1325, 0.0155, 0.2156], ["O", "1a", 0.1594, 0.2913, 0.9748], ["O", "1a", 0.2546, 0.877, 0.0827], ["O", "1a", 0.2883, 0.142, 0.844], ["O", "1a", 0.297, 0.7292, 0.9398], ["O", "1a", 0.3484, 0.02, 0.724], ["O", "1a", 0.3572, 0.6098, 0.8167], ["O", "1a", 0.3607, 0.8898, 0.5748], ["O", "1a", 0.4428, 0.4907, 0.6824], ["O", "1a", 0.4758, 0.7599, 0.4396], ["O", "1a", 0.4937, 0.338, 0.5383], ["O", "1a", 0.5137, 0.634, 0.3177], ["O", "1a", 0.5298, 0.2162, 0.4151], ["O", "1a", 0.5599, 0.4902, 0.1751], ["O", "1a", 0.653, 0.0771, 0.2822], ["O", "1a", 0.679, 0.3587, 0.0404], ["O", "1a", 0.6953, 0.9346, 0.1385], ["O", "1a", 0.7175, 0.2273, 0.9194], ["O", "1a", 0.7329, 0.8137, 0.0156], ["O", "1a", 0.7525, 0.0766, 0.7812], ["O", "1a", 0.8485, 0.6719, 0.8801], ["O", "1a", 0.8745, 0.9502, 0.637], ["O", "1a", 0.898, 0.5393, 0.7472], ["O", "1a", 0.9112, 0.8371, 0.5161], ["O", "1a", 0.9395, 0.4163, 0.6167], ["O", "1a", 0.958, 0.6897, 0.3746]], "relaxed_in": "r²SCAN+U (U = 2.4 eV on Ni and 1.4 eV on Ti)", "starting_structure": "a calculated one from the Materials Project"}, "values": {"refractive_index_at_long_wavelengths": 2.26, "electronic_permittivity": 5.12, "refractive_index_at_589_nm": 2.35, "refractive_index_at_589_nm_by_polarisation": {"nearly perpendicular to the ac plane": 2.28, "at 39° from a": 2.37, "at 39° from c": 2.39}, "birefringence_at_long_wavelengths": 0.092, "birefringence_at_589_nm": 0.102, "abbe_number": 19, "onset_of_direct_absorption_at_1_per_μm_eV": 3.34, "onset_above_band_gap_eV": 0.38, "onset_of_direct_absorption_at_10_per_μm_eV": 4.31, "direct_absorption_at_589_nm_per_μm": 0, "efficiency_of_an_ideal_solar_cell_0.5_μm_thick_by_direct_absorption_percent": 2.0}, "ground_state": {"method": "r²SCAN+U", "program": "dft", "energy_above_hull_meV_per_atom": 17, "magnetic_order": "ferrimagnetic", "kind_of_order_is_decided_in_this_method": false}, "notes_on_the_results": {"notes": ["Every transition is moved up by 0.94 eV, which makes the least direct gap 2.98 eV, as in HSE06. The band gap in HSE06 is 2.96 eV, and without a phonon or the flip of a spin nothing is absorbed between the two.", "The transition across r²SCAN+U's least direct gap, at a point near k = (0.38, 0.4, 0.17), is forbidden or nearly so: its Kane energy 2|p|²/m is under 0.01 eV. The first transition at that point whose mean Kane energy is 1 eV or more lies 1.76 eV higher.", "Direct absorption that is under 1 per μm, but can still matter in a thick piece, begins at the least direct gap of 2.98 eV.", "Some polarisation reaches 1 per μm at 3.23 eV, and at 3.60 eV all of them do, a spread of 0.37 eV. The first polarisation lies at 35° from c and the last at 22° from a, 84° apart. In between, the strongest absorption falls back to 1.4 per μm, at 3.31 eV.", "Up to 10 eV, the mean ε₂, smoothed by 0.1 eV, has peaks of 6.0 at 5.2 eV and 7.1 at 7.9 eV.", "Sunlight (AM1.5G) offers 2.1 mA/cm² above the band gap of 2.96 eV, of which a film 500 nm thick on a mirror, with no reflection at its front, absorbs 0.8. With only the radiative loss of a perfect absorber with that gap, a film's efficiency would be 2.0%.", "The remaining notes are on the crystal's structure and ground state.", "The crystal lies 17 meV per atom above another structure of this formula, a measured one (COD 9007389) in space group R-3.", "The magnetic order is undecided, since the lowest states are too close to rank with confidence. Its opposed Ni moments are equal, as in an antiferromagnet, and it counts as ferrimagnetic only because no symmetry relates their sites."]}, "run_times": {"this_property": ["HSE06 single point with band energies (50 atoms, 16 k-points, bands at 6 k-points, spin-polarised): 3.0 min on 32 vCPUs (AMD EPYC).", "r²SCAN+U single point with independent-particle optics (50 atoms, 112 k-points, 462 bands, k·p interpolation between the k-points, spin-polarised): 14 min on 16 vCPUs (AMD EPYC).", "r²SCAN+U single point with independent-particle optics (50 atoms, 112 k-points, 1 k-point for the optics, 165 empty bands, spin-polarised): 20 min on 16 vCPUs (AMD EPYC).", "Together these used 11 vCPU-hours."]}}